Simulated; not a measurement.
{"formula": "Y3MgIr2PdZn2", "space_group": "Amm2", "property": "optical response and colour of a metal", "method": {"name": "r²SCAN", "program": "dft", "known_error": "In our tests on 21 metals, its reflectance near 633 nm missed the measured one by 4 percentage points in the median, but by 19 to 28 in copper, TiN and AuAl₂, and in an earlier test by 38 in VN."}, "notes": ["The spectrum is that of independent particles, without local fields or spin–orbit coupling. The free electrons' damping isn't calculated, but taken as 0.1 eV. The transitions between bands are smeared by 0.1 eV, and their lifetimes, which would smooth peaks and dips, are left out.", "A reflectance is a flat surface's at normal incidence, and the colour is that of its mirror reflection in daylight. They and ε are means over polarisations. The film is free-standing and has that mean ε, and the sunlight is AM1.5G. The sphere is far smaller than the wavelength, and a value for a range is a mean over photon energy. The dip is the lowest clear local minimum from 390 to 750 nm, and its place is only rough.", "The lowest plasmon is taken as the first energy at which ε₁ rises through zero with an ε₂ under 2, or under 5 if that zero is sharp. The strongest peak of energy loss can lie far higher. Over 8 eV ε₁ often grazes zero, so the plasmon can be many eV wide, and another zero could have counted. Its energy hasn't been tested against measurement."], "values": {"unscreened_plasma_energy_of_free_electrons_eV": 3.67, "least_unscreened_plasma_energy_over_polarisations_eV": 3.23, "polarisation_of_plasmon_and_onset": "along a", "lowest_plasmon_eV": 13.2, "interband_onset_eV": null, "reflectance_percent": {"450 nm": 52, "550 nm": 54, "633 nm": 60, "650 nm": 62}, "permittivity_at_633_nm": {"ε1": -5.9, "ε2": 18}, "dip_in_reflectance": {"wavelength_nm": 470, "reflectance_percent": 52}, "interband_ε2": {"0.5 eV": 70, "0.75 eV": 46, "1 eV": 38, "1.25 eV": 36, "1.5 eV": 31, "2 eV": 17, "3 eV": 15, "5 eV": 6.2}, "plasmonic_quality_−ε1/ε2_at_633_nm": 0.33, "colour_CIELAB": {"L*": 79, "a*": 2, "b*": 2, "C*": 3}, "sunlight_absorbed_by_an_opaque_piece_percent": 38, "daylight_through_a_10_nm_film_percent": 26, "width_of_hyperbolic_range_eV": 0.0, "absorption_of_a_small_sphere_in_water_um2_per_um3": {"400 to 700 nm": 16, "700 to 1350 nm": 4.5}, "mean_interband_ε2_from_800_to_2500_nm": 42}, "structure": {"cell": {"a": 3.905, "b": 12.532, "c": 7.202}, "sites": [["Y", "2a", 0, 0, 0], ["Y", "4d", 0, 0.2128, 0.393], ["Mg", "2b", 0.5, 0, 0.3573], ["Ir", "4e", 0.5, 0.1654, 0.1004], ["Pd", "2a", 0, 0, 0.6073], ["Zn", "4e", 0.5, 0.1279, 0.7198]], "relaxed_in": "r²SCAN", "starting_structure": "a calculated one from the Open Quantum Materials Database"}, "ground_state": {"method": "r²SCAN", "program": "dft", "energy_above_hull_meV_per_atom": 0, "magnetic_order": "none"}, "notes_on_the_results": {"notes": ["The free electrons' plasma energy is 3.67 eV (4.2 along a, 3.2 along b and 3.5 along c). The plasmon is given for light polarised along a, where the crystal conducts best. That polarisation's ε₁ first rises through zero at 1.27 eV, but with an ε₂ of 20 that is too damped to count as a plasmon. The lowest zero that is sharp, or has little loss, is the plasmon at 13.20 eV.", "For light polarised along a, the ε₂ of the transitions between bands is already over 1 at 0.3 eV, the lowest energy that is looked at, so no onset is given. A clear window, in which it stays under 1 just above the plasmon, is looked for only where the plasmon lies under 5 eV.", "At 633 nm, depending on the polarisation, it reflects 56% along a, 64% along b and 61% along c, a contrast of 8 points.", "The absorption of a small sphere of it in water has no strong, clear peak between 0.5 and 5 eV, but rises to 86 μm² per μm³ by 5 eV. The sphere's plasmon needs ε₁ near −3.5 and a small ε₂.", "From 0.78 eV to 1.85 eV, ε₁ is negative for one polarisation and positive for another. But to count as hyperbolic it has to be larger in size than ε₂ in both, and no such range is 0.05 eV wide. Within that stretch it comes nearest at 1.44 eV, where ε is 4.1 + 23i along a, −16 + 47i along b and −13 + 35i along c."]}, "run_times": {"this_property": ["r²SCAN single point with independent-particle optics (9 atoms, 360 k-points, 180-point k-mesh for the optics, 144 bands, k·p interpolation between the k-points): 2.0 min on 4 vCPUs (AMD EPYC)."]}}